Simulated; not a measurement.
{"formula": "YCo5P3", "space_group": "Pnma", "property": "electric field gradients and quadrupole couplings", "method": {"name": "r²SCAN", "program": "dft", "known_error": "In our tests on 74 crystals, none a known magnet or with a U, 83 quadrupole couplings lay typically 10% from the measured ones, but small ones can be far off, and in four salts with nearly degenerate d orbitals Fe's Mössbauer splittings were mostly 1.6 to 3 times too large."}, "notes": ["The gradients are for atoms at rest. Vzz is the tensor's principal value of largest size. A coupling is the size of eQVzz/h, for the isotope's tabulated quadrupole moment Q (Stone, IAEA, INDC(NDS)-0833, 2021). A site's number counts its element's sites in the structure's order.", "The gradients are those of the magnetic state, whose order, uneven filling of the orbitals or slight distortion can give a site a gradient or an asymmetry that the structure's symmetry forbids. Where it makes a site's atoms differ, the largest is given. An NQR line leaves out the hyperfine field of that order, which would split it.", "The remaining notes are on the crystal's structure and ground state.", "r²SCAN can give a metal moments that are too large, or that the real one lacks, and can choose the wrong order."], "caution": "Some of these results are doubtful; see the notes after them.", "structure": {"cell": {"a": 11.66, "b": 3.652, "c": 10.189}, "sites": [["Y", "4c", 0.202, 0.25, 0.0821], ["Co", "4c", 0.1756, 0.25, 0.7792], ["Co", "4c", 0.1974, 0.25, 0.3829], ["Co", "4c", 0.4328, 0.25, 0.9673], ["Co", "4c", 0.488, 0.25, 0.5935], ["Co", "4c", 0.4918, 0.25, 0.2124], ["P", "4c", 0.1127, 0.25, 0.5809], ["P", "4c", 0.3674, 0.25, 0.7717], ["P", "4c", 0.3919, 0.25, 0.3971]], "relaxed_in": "r²SCAN", "starting_structure": "a calculated one from the Materials Project"}, "values": {"sites": {"Y": {"Vzz_1e21_V_per_m2": -1.73, "asymmetry": 0.81}, "Co1": {"Vzz_1e21_V_per_m2": 0.94, "asymmetry": 0.06, "Vzz_axis": "at 58° to its shortest bond (to P)", "isotope": "59Co", "quadrupole_coupling_size_MHz": 9.52, "highest_NQR_line_MHz": 2.04}, "Co2": {"Vzz_1e21_V_per_m2": -0.73, "asymmetry": 0.68, "Vzz_axis": "at 53° to its shortest bond (to P)", "isotope": "59Co", "quadrupole_coupling_size_MHz": 7.42, "highest_NQR_line_MHz": 1.51}, "Co3": {"Vzz_1e21_V_per_m2": 1.75, "asymmetry": 0.68, "Vzz_axis": "along b", "isotope": "59Co", "quadrupole_coupling_size_MHz": 17.7, "highest_NQR_line_MHz": 3.62}, "Co4": {"Vzz_1e21_V_per_m2": -2.2, "asymmetry": 0.51, "Vzz_axis": "at 43° to its shortest bond (to P)", "isotope": "59Co", "quadrupole_coupling_size_MHz": 22.3, "highest_NQR_line_MHz": 4.65}, "Co5": {"Vzz_1e21_V_per_m2": -2.71, "asymmetry": 0.48, "Vzz_axis": "at 25° to its shortest bond (to P)", "isotope": "59Co", "quadrupole_coupling_size_MHz": 27.5, "highest_NQR_line_MHz": 5.75}, "P1": {"Vzz_1e21_V_per_m2": -3.05, "asymmetry": 0.01}, "P2": {"Vzz_1e21_V_per_m2": -2.34, "asymmetry": 0.15}, "P3": {"Vzz_1e21_V_per_m2": -0.35, "asymmetry": 0.69}}}, "ground_state": {"method": "r²SCAN", "program": "dft", "energy_above_hull_meV_per_atom": 0, "magnetic_order": "antiferromagnetic", "kind_of_order_is_decided_in_this_method": false}, "notes_on_the_results": {"notes": ["By Löwdin's projections, Co3's d orbitals hold 8.04 electrons, and dxy + dx²−y² − (dxz + dyz)/2 − dz² is +0.07, with z along the axis of Vzz; Co4's d orbitals hold 7.99 electrons, and dxy + dx²−y² − (dxz + dyz)/2 − dz² is −0.04, with z along the axis of Vzz; Co5's d orbitals hold 7.89 electrons, and dxy + dx²−y² − (dxz + dyz)/2 − dz² is −0.02, with z along the axis of Vzz. These counts move charge from anions to cations, so they compare only between sites with like neighbours, and to about 0.03 electron. A positive imbalance makes Vzz more positive, but uneven p orbitals, which aren't counted, often outweigh it.", "At Y, P1, P2 and P3, a coarser mesh of k-points may change the gradient by up to a quarter, or by 0.04 × 10²¹ V/m² where it is small.", "Where the asymmetry is near 1, Vzz's sign and axis say little.", "The remaining notes are on the crystal's structure and ground state.", "The magnetic order is undecided, since the lowest states are too close to rank with confidence."]}, "run_times": {"this_property": ["r²SCAN single point with electric field gradients, 2 runs (36 atoms, spin-polarised): 4.2 min (120 k-points) and 7.7 min (240 k-points) on 16 vCPUs (AMD EPYC).", "r²SCAN single point (36 atoms, 224 k-points, spin-polarised): 8.0 min on 16 vCPUs (AMD EPYC).", "Together these used 5.3 vCPU-hours."]}}